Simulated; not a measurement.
{"title": "Cu dissolved in Ag", "series": ["Cu in elemental metals, on the host's site", "Guests in Ag, on the host's site"], "method": "Plane-wave PAW DFT in our DFT code, in a neutral periodic cell of the ideal crystal, of fixed size, at 0 K, with no zero-point energy or spin–orbit coupling. The learned potential PET-MAD-S 1.6 proposed starting structures, and gives none of the values. r²SCAN relaxed them with quicker settings: a 2×2×2 k-mesh, a smearing of 0.2 eV, coarser grids, larger cores for a host's late metals, and plane waves that fade out around 390 eV. r²SCAN's energies are single points at those structures, on a 6×6×6 mesh (interpolated from a coarser one) with that cutoff at 450 eV and a search for lower electronic and magnetic states, and are extrapolated from a smearing of 0.1 eV to none. PBEsol, RPBE and optB86b-vdW gave single points on the coarse mesh, with spin only where r²SCAN has moments and with those structures stretched to each one's own lattice, and take r²SCAN's correction for the mesh.", "definitions": "A solution energy is that of putting one guest atom in the crystal, and is positive where that costs energy. The guest comes from face-centred cubic Cu. A removed host atom joins the host. A relaxation volume is by how much the defect would swell a free crystal, from the cell's pressure. The strain energy is roughly what that swelling would take off the solution energy, and hasn't been taken off. A route's highest saddle includes the making of any vacancy, and so is its activation energy in equilibrium, along its easiest direction. Routes and sites that aren't listed aren't compared, and may be lower.", "known_errors": "These solution energies haven't been checked against measurements. In metals, solutes' activation energies by vacancies were on average 6% off the measured ones, and their differences 74%. That misses our mark for the differences. In tests, a final mesh 1.6 times as dense moved 9 solution energies by 0.03 eV on average (0.9% of their size, and 0.06 eV at most). Cells of twice the size moved 15 solution energies by 0.05 eV on average (1.4% of their size, and 0.19 eV at most). VASP in our DFT code's place moved 9 solution energies by 0.01 eV on average (0.3% of their size, and 0.03 eV at most).", "host": {"name": "Ag", "structure": "face-centred cubic", "space_group": "Fm-3m (225)", "r²SCAN lattice constants, Å": [4.105, 4.105, 4.105], "r²SCAN bulk modulus, GPa": 104, "supercell": "108 sites, at least 12.31 Å from their images"}, "sites": {"on the Ag site": {"solution energy, eV": {"r²SCAN": 0.42, "PBEsol": 0.36, "RPBE": 0.35, "optB86b-vdW": 0.35}, "agreement": "r²SCAN, PBEsol, RPBE and optB86b-vdW put it from 0.35 to 0.42 eV, a spread of 17% of r²SCAN's value.", "in r²SCAN": {"guest's nearest atoms' distances, Å": {"Ag": [2.85, 2.85, 2.85, 2.85, 2.85, 2.85, 2.85, 2.85, 2.86, 2.86, 2.86, 2.86]}, "guest's Bader charge, e": 0.12, "guest's Bader volume, Å³": 13.9, "guest's moment, μB": 0.0, "relaxation volume, Å³": -5.3, "those distances in the perfect crystal, Å": {"Ag": [2.9, 2.9, 2.9, 2.9, 2.9, 2.9, 2.9, 2.9, 2.9, 2.9, 2.9, 2.9]}, "guest's distance from the site, Å": 0.0, "largest move of a host atom, Å": 0.05, "strain energy of the fixed cell, eV": 0.0, "atoms around the guest (x y z from it, Å)": "Ag -2.02 -2.02 0.00; Ag -2.02 0.00 2.02; Ag 0.00 -2.02 2.02; Ag -2.02 0.00 -2.02; Ag -2.02 2.02 0.00; Ag 0.00 -2.02 -2.02; Ag 2.02 -2.02 0.00; Ag 2.02 0.00 2.02; Ag 2.02 0.00 -2.02; Ag 0.00 2.02 2.02; Ag 0.00 2.02 -2.02; Ag 2.02 2.02 0.00"}}}, "compared": {"each route's highest saddle over the guest on its lowest site, eV": {"by vacancies": {"r²SCAN": 1.44, "PBEsol": 1.69, "RPBE": 1.18, "optB86b-vdW": 1.57}}}, "run_times": ["r²SCAN relaxation of the perfect supercell, in our DFT code (108 atoms): 87 s on 16 vCPUs (AMD EPYC).", "r²SCAN single points at the full cutoff, on the fine mesh with a search for lower electronic states, and on the coarse mesh, in our DFT code, 2 runs (108 atoms): 40 to 44 s each on one H100.", "single points in PBEsol, RPBE, optB86b-vdW, in our DFT code, 2 runs (108 atoms): 12 to 15 s each on one H100.", "relaxations of a reference crystal or molecule in each functional, in our DFT code, 4 runs (1 atoms): 7 to 16 s each on 8 vCPUs (AMD EPYC, Intel Xeon).", "a search for single sites' forms with the learned potential PET-MAD-S 1.6, which only proposes structures (108 atoms): 128 s on 4 vCPUs (AMD EPYC).", "r²SCAN relaxations of one site, in our DFT code (108 atoms): 74 s on 8 vCPUs (AMD EPYC)."]}